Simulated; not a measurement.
{"material": "amorphous Al₀.₇La₀.₃O₁.₅ on Si", "family": "amorphous insulators on silicon, germanium and other cubic channels", "design": {"channel": "Si", "host": "Al", "guest": "La", "share": 0.3, "nitrogen": 0}, "what": "one cell of amorphous Al₀.₇La₀.₃O₁.₅", "formula": "Al31La13O66", "method": "Quenched from the melt with the learned potential PET-MAD, which also gave the vibrations, and relaxed with its cell in r²SCAN (our DFT code). The gap with vibrations is from one snapshot, so its difference from the gap at rest is noisy. A gap is at Γ. It passes over one filled level for every 20 anions, and up to as many empty ones that are spread over fewer than ten atoms. Our DFT code is version 0.2.0, and VASP is version 6.6.1, in our patched build r10. PET-MAD gives forces in two ways, as the gradient of its energy and by a quicker direct prediction, which needn't agree with it. This cell was quenched with the gradient, and the glasses in the method's own check against measurements with the direct forces. The optical permittivity is from r²SCAN in VASP.", "check_against_measurements": {"summary": "This method failed its check, against internal photoemission from one group on 12 channels and photoemission from seven groups on silicon. Between channels, a change in the insulator's conduction edge over the channel's valence edge was 0.68 eV off (root mean square), where 0.5 was allowed and predicting no change gives 0.70. A change of insulator was 0.69 eV off for electrons, against 0.64, and 0.87 for holes, against 0.92. Without silica, both were about twice as far off as predicting no change. Against internal photoemission, the conduction edges of insulators other than silica lay 0.5 eV too low on silicon, on average, and 0.5 eV too high on germanium. Barriers for holes were 0.7 eV too high on average, and Al₂O₃'s and HfO₂'s on silicon 0.9 to 2.3 eV too high. Nine of the alloy channels weren't compared, SiGe among them. The channel's gap, which the barrier for electrons subtracts, is unchecked, as are the density, the permittivity and the bonds.", "properties": {}}, "caveats": ["By our own rule, a cell is partly crystallised if its cations' strongest Bragg peak is over half a perfect crystal's. Glassy ones have 0.15 to 0.4 of it, and some lie between.", "The hybrid's gaps of these glasses can miss those of real films by about 2 eV either way. Silica's is 9.9 eV against a measured 8.9 (Afanas'ev and Stesmans, 2000)."], "quench_ps": 13.8, "partly_crystallised": false, "density_g_cm3": 4.017, "optical_permittivity_zz": 3.104, "gap_ev": {"r2scan": 4.185, "hse06": 5.222, "dielectric_dependent_pbe0": 6.63, "dielectric_dependent_pbe0_with_vibrations": 6.52}, "cations": {"Al": {"anions_around": 4.258, "median_bond_angstrom": 1.779}, "La": {"anions_around": 6.538, "median_bond_angstrom": 2.489}}, "largest_force_left_ev_angstrom": 0.044, "structure_from_learned_potential": {"lattice_angstrom": [[11.546, 0.0, 0.0], [0.0, 11.546, 0.0], [0.0, 0.0, 11.546]], "sites_fractional": [["O", 0.2757, 0.783, 0.6842], ["La", 0.1349, 0.6116, 0.72], ["O", 0.2714, 0.7451, 0.2683], ["O", 0.1225, 0.2806, 0.2116], ["O", 0.1936, 0.4288, 0.6803], ["La", 0.7924, 0.9037, 0.0483], ["Al", 0.4906, 0.5508, 0.8296], ["La", 0.88, 0.8291, 0.7509], ["Al", 0.4115, 0.7861, 0.3115], ["O", 0.9009, 0.9784, 0.8829], ["Al", 0.1899, 0.1137, 0.888], ["O", 0.0266, 0.4683, 0.8543], ["O", 0.736, 0.0593, 0.6175], ["O", 0.4252, 0.066, 0.3924], ["O", 0.1812, 0.1094, 0.3897], ["O", 0.6829, 0.8109, 0.6698], ["Al", 0.3165, 0.6476, 0.0002], ["O", 0.7841, 0.8505, 0.236], ["La", 0.2729, 0.4175, 0.5037], ["O", 0.3306, 0.3165, 0.0631], ["Al", 0.502, 0.5769, 0.1734], ["Al", 0.018, 0.3262, 0.7993], ["Al", 0.6466, 0.9338, 0.586], ["O", 0.3459, 0.7982, 0.0041], ["O", 0.6246, 0.1717, 0.8615], ["O", 0.4841, 0.6939, 0.5604], ["O", 0.5013, 0.6573, 0.3129], ["Al", 0.9057, 0.7331, 0.2356], ["O", 0.0648, 0.6836, 0.2644], ["O", 0.2514, 0.6116, 0.526], ["La", 0.6049, 0.0425, 0.2848], ["Al", 0.9946, 0.8225, 0.516], ["O", 0.456, 0.0271, 0.0347], ["O", 0.352, 0.2918, 0.3126], ["O", 0.3415, 0.5746, 0.8675], ["La", 0.3139, 0.3521, 0.8293], ["O", 0.8702, 0.9147, 0.5325], ["Al", 0.9771, 0.2717, 0.5257], ["O", 0.0063, 0.1178, 0.5314], ["O", 0.067, 0.9102, 0.6326], ["Al", 0.3958, 0.9816, 0.5156], ["O", 0.9497, 0.3285, 0.662], ["O", 0.9757, 0.6916, 0.5975], ["O", 0.1029, 0.887, 0.4235], ["Al", 0.2039, 0.6186, 0.1986], ["Al", 0.8119, 0.4706, 0.2122], ["Al", 0.3106, 0.1354, 0.3196], ["Al", 0.6298, 0.7196, 0.9431], ["O", 0.0413, 0.3743, 0.4317], ["O", 0.5582, 0.6864, 0.8146], ["O", 0.7791, 0.7236, 0.9153], ["Al", 0.7982, 0.8863, 0.3858], ["O", 0.3675, 0.8426, 0.4498], ["Al", 0.1283, 0.0229, 0.5051], ["Al", 0.7139, 0.3073, 0.4384], ["O", 0.8331, 0.2287, 0.4903], ["O", 0.7698, 0.447, 0.0691], ["O", 0.4076, 0.3288, 0.6456], ["La", 0.4967, 0.0324, 0.8384], ["O", 0.3546, 0.5816, 0.1336], ["O", 0.6053, 0.2377, 0.3619], ["O", 0.8686, 0.0942, 0.088], ["O", 0.2006, 0.4753, 0.262], ["Al", 0.9375, 0.1112, 0.9527], ["Al", 0.5038, 0.3093, 0.2735], ["O", 0.9619, 0.4582, 0.1935], ["O", 0.1667, 0.6448, 0.0468], ["O", 0.8121, 0.615, 0.2584], ["O", 0.483, 0.8764, 0.2151], ["O", 0.5462, 0.4352, 0.2027], ["La", 0.8618, 0.5747, 0.4588], ["O", 0.908, 0.2363, 0.8707], ["Al", 0.0631, 0.4004, 0.2821], ["La", 0.046, 0.0971, 0.2107], ["O", 0.5147, 0.4163, 0.8919], ["O", 0.939, 0.7658, 0.0876], ["La", 0.7583, 0.229, 0.7216], ["O", 0.5908, 0.8644, 0.9786], ["O", 0.1085, 0.9137, 0.1844], ["O", 0.2078, 0.9729, 0.8326], ["La", 0.6241, 0.3282, 0.0199], ["Al", 0.5453, 0.6027, 0.4499], ["O", 0.3377, 0.155, 0.9099], ["O", 0.2825, 0.1094, 0.1752], ["Al", 0.4603, 0.8794, 0.0647], ["O", 0.6638, 0.3433, 0.5787], ["Al", 0.3807, 0.1611, 0.0704], ["O", 0.1402, 0.2349, 0.8139], ["O", 0.5033, 0.9786, 0.623], ["O", 0.5142, 0.2046, 0.1568], ["O", 0.2622, 0.0106, 0.588], ["O", 0.6815, 0.6173, 0.5223], ["Al", 0.5282, 0.405, 0.599], ["Al", 0.8534, 0.0705, 0.506], ["Al", 0.1382, 0.8162, 0.2939], ["Al", 0.6028, 0.6764, 0.6594], ["O", 0.9052, 0.7673, 0.3919], ["Al", 0.3377, 0.7304, 0.5568], ["O", 0.7748, 0.4125, 0.3498], ["La", 0.9368, 0.582, 0.9899], ["O", 0.8194, 0.0404, 0.3585], ["O", 0.5665, 0.6344, 0.0498], ["O", 0.4864, 0.4629, 0.4617], ["La", 0.1213, 0.8502, 0.9927], ["Al", 0.2043, 0.9139, 0.6958], ["O", 0.5505, 0.524, 0.6901], ["O", 0.0855, 0.0882, 0.9969], ["Al", 0.2605, 0.3436, 0.1912], ["O", 0.0285, 0.7312, 0.8523], ["O", 0.6502, 0.9038, 0.4359]]}, "structure_after_r2scan": {"lattice_angstrom": [[11.341, -0.06, 0.095], [-0.06, 11.675, 0.224], [0.095, 0.224, 11.552]], "sites_fractional": [["O", 0.282, 0.7844, 0.6846], ["La", 0.1337, 0.6163, 0.7228], ["O", 0.2759, 0.744, 0.2667], ["O", 0.1145, 0.2801, 0.2153], ["O", 0.1867, 0.4343, 0.6856], ["La", 0.7858, 0.9014, 0.0433], ["Al", 0.4954, 0.5463, 0.8319], ["La", 0.8804, 0.8397, 0.7502], ["Al", 0.4184, 0.7831, 0.3093], ["O", 0.8764, 0.998, 0.871], ["Al", 0.1793, 0.114, 0.8855], ["O", 0.0183, 0.4733, 0.855], ["O", 0.742, 0.0495, 0.6162], ["O", 0.4262, 0.0647, 0.3853], ["O", 0.1735, 0.1053, 0.3879], ["O", 0.6888, 0.8036, 0.6606], ["Al", 0.32, 0.6456, 0.0019], ["O", 0.7904, 0.8596, 0.2352], ["La", 0.2709, 0.4224, 0.5107], ["O", 0.323, 0.3148, 0.0619], ["Al", 0.5058, 0.5748, 0.174], ["Al", 0.0087, 0.334, 0.8014], ["Al", 0.65, 0.9294, 0.5825], ["O", 0.3451, 0.7966, 0.0044], ["O", 0.6144, 0.1729, 0.856], ["O", 0.4875, 0.6869, 0.5596], ["O", 0.5056, 0.6539, 0.312], ["Al", 0.9075, 0.7392, 0.235], ["O", 0.0663, 0.6823, 0.2669], ["O", 0.2503, 0.6158, 0.5282], ["La", 0.6096, 0.0436, 0.2751], ["Al", 0.9991, 0.8183, 0.5171], ["O", 0.4496, 0.0273, 0.0309], ["O", 0.3515, 0.2869, 0.3086], ["O", 0.3439, 0.5732, 0.8715], ["La", 0.307, 0.3563, 0.8394], ["O", 0.8777, 0.9136, 0.5296], ["Al", 0.9773, 0.2698, 0.5313], ["O", 0.0106, 0.1185, 0.5464], ["O", 0.0694, 0.907, 0.6346], ["Al", 0.3999, 0.9775, 0.51], ["O", 0.9432, 0.3279, 0.6637], ["O", 0.9756, 0.6888, 0.5999], ["O", 0.1148, 0.8809, 0.4289], ["Al", 0.205, 0.617, 0.2024], ["Al", 0.8059, 0.479, 0.2164], ["Al", 0.3062, 0.133, 0.3176], ["Al", 0.6268, 0.7243, 0.9358], ["O", 0.043, 0.3747, 0.4373], ["O", 0.5625, 0.681, 0.8101], ["O", 0.7799, 0.7312, 0.9132], ["Al", 0.8106, 0.8927, 0.3826], ["O", 0.3763, 0.8406, 0.4463], ["Al", 0.128, 0.019, 0.5087], ["Al", 0.7118, 0.3036, 0.4386], ["O", 0.8351, 0.2247, 0.4866], ["O", 0.7714, 0.4573, 0.0714], ["O", 0.4016, 0.3301, 0.6577], ["La", 0.4809, 0.0373, 0.8311], ["O", 0.3558, 0.5797, 0.1372], ["O", 0.6114, 0.2337, 0.3522], ["O", 0.8479, 0.093, 0.0868], ["O", 0.1995, 0.4719, 0.264], ["Al", 0.9224, 0.1162, 0.9529], ["Al", 0.5053, 0.3038, 0.2653], ["O", 0.9591, 0.4645, 0.2008], ["O", 0.1664, 0.6421, 0.0495], ["O", 0.8098, 0.6219, 0.2575], ["O", 0.4911, 0.8752, 0.2095], ["O", 0.5508, 0.434, 0.2019], ["La", 0.8715, 0.5739, 0.4569], ["O", 0.8937, 0.2487, 0.8808], ["Al", 0.0594, 0.3981, 0.2856], ["La", 0.0359, 0.093, 0.213], ["O", 0.5179, 0.4159, 0.9029], ["O", 0.9398, 0.7696, 0.0851], ["La", 0.7599, 0.2131, 0.7205], ["O", 0.5859, 0.8679, 0.9646], ["O", 0.1015, 0.9112, 0.1903], ["O", 0.2111, 0.9783, 0.8293], ["La", 0.6411, 0.3232, 0.0143], ["Al", 0.5494, 0.5983, 0.4501], ["O", 0.327, 0.1583, 0.9117], ["O", 0.277, 0.1068, 0.1752], ["Al", 0.4598, 0.8804, 0.0606], ["O", 0.6569, 0.3271, 0.5794], ["Al", 0.3756, 0.161, 0.0677], ["O", 0.1286, 0.2389, 0.8179], ["O", 0.5055, 0.9732, 0.619], ["O", 0.5145, 0.2041, 0.1489], ["O", 0.2668, 0.0094, 0.5854], ["O", 0.6874, 0.612, 0.521], ["Al", 0.5282, 0.4009, 0.6067], ["Al", 0.8623, 0.069, 0.5054], ["Al", 0.1415, 0.8133, 0.2982], ["Al", 0.6091, 0.6697, 0.6554], ["O", 0.9108, 0.7705, 0.3905], ["Al", 0.3416, 0.7306, 0.5573], ["O", 0.7707, 0.4181, 0.3559], ["La", 0.9378, 0.5874, 0.9942], ["O", 0.853, 0.0424, 0.3538], ["O", 0.5655, 0.6441, 0.0507], ["O", 0.4856, 0.462, 0.4701], ["La", 0.1274, 0.8491, 0.9996], ["Al", 0.2085, 0.9124, 0.6976], ["O", 0.5587, 0.5167, 0.6944], ["O", 0.0711, 0.0803, 0.9934], ["Al", 0.2566, 0.3431, 0.192], ["O", 0.0353, 0.7435, 0.853], ["O", 0.6592, 0.9159, 0.4305]]}, "run_times": ["r²SCAN and HSE06 on the channel's crystal in our DFT code (8 atoms): 26 s on 16 vCPUs (Intel Xeon).", "melt and quench of the insulator on the channel with PET-MAD, 10 runs (229 atoms): 873 to 1,514 s each on 16 vCPUs (AMD EPYC, Intel Xeon).", "r²SCAN relaxation of the stack in our DFT code, 10 runs (229 atoms): 102 to 176 s each on 16 vCPUs (AMD EPYC, Intel Xeon).", "melt, quench and vibrations of the glass with PET-MAD, on its energy's gradient, 6 runs (110 atoms): 4,251 to 4,314 s each on 4 vCPUs (AMD EPYC).", "r²SCAN relaxation of the glass in our DFT code, 6 runs (110 atoms): 75 to 379 s each on 16 vCPUs (AMD EPYC, Intel Xeon).", "levels of the glass in our DFT code, once with HSE06 and twice with dielectric-dependent PBE0, 6 runs (110 atoms): 180 to 323 s each on 16 vCPUs (AMD EPYC)."]}